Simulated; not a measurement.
{"formula": "Zr3Fe3CuGe2", "space_group": "P-62m", "property": "magnetic ground state among collinear orders", "method": {"name": "r²SCAN", "program": "dft", "known_error": "On metals of V to Ni other than oxides and halides in our tests, it told rightly whether a magnet has a net moment or is an antiferromagnet in 82 of 96, made strong magnets' net moments 14% too large on average, and gave moments to 13 of 22 that have no magnetic order. Its competing phases and elements may have used any of our builds. Put on one zero, their energies agreed within 0.13 meV per atom in nine of ten, but about one magnetic run in fifty ended in another state."}, "notes": ["The moments are spins alone, and a site's is that within a sphere whose radius is about 0.4 of its atom's shortest bond.", "The polarisation is averaged over about 0.1 eV.", "Moments that are too large can reverse the polarisation's sign, as they do in iron.", "r²SCAN puts the magnetic metals Cr, Fe and Co too low in energy beside many of their compounds, so one that has been made can seem unstable, most of all where that element is among its competing phases.", "In our tests r²SCAN made most magnetic metals' net moments too large, a few by over half. A weak moment can be several times too large, and even a large one may not be real."], "caution": "Some of these results are doubtful; see the notes after them.", "values": {"magnetic_order": "ferromagnetic", "kind_of_order_is_decided_in_this_method": true, "net_moment_μB_per_formula_unit": 7.28, "magnetisation_T": 0.58, "site_moments_μB": {"Zr": -0.22, "Fe": 2.9, "Cu": 0.03}, "spin_polarisation_at_fermi_level_percent": 8, "list_of_orders": [{"order": "parallel spins", "energy_meV_per_magnetic_atom": 0}, {"order": "spins opposed in none of the Fe–Fe pairs at 2.71 Å, none at 3.81 Å and 2/3 at 4.51 Å", "energy_meV_per_magnetic_atom": 32}, {"order": "spins opposed in none of the Fe–Fe pairs at 2.71 Å, half at 3.81 Å and none at 4.51 Å", "energy_meV_per_magnetic_atom": 37}, {"order": "spins opposed in 2/3 of the Fe–Fe pairs at 2.71 Å, none at 3.81 Å and 2/3 at 4.51 Å", "energy_meV_per_magnetic_atom": 82}]}, "structure": {"cell": {"a": 6.649, "c": 3.814}, "sites": [["Zr", "3f", 0.4011, 0, 0], ["Fe", "3g", 0.7648, 0, 0.5], ["Cu", "1a", 0, 0, 0], ["Ge", "2d", "1/3", "2/3", 0.5]], "relaxed_in": "r²SCAN", "starting_structure": "a calculated one from the Alexandria database"}, "ground_state": {"method": "r²SCAN", "program": "dft", "energy_above_hull_meV_per_atom": 73}, "notes_on_the_results": {"notes": ["By their coarse meshes of k-points, the list's energies can be several meV off.", "This is the lowest state found from 11 collinear starts. The list's distances and energies, per Fe, are from rougher runs with fewer k-points, on the structure relaxed from parallel spins. With the two compared states relaxed and with the full k-points, the best other state lies 32 meV per Fe higher. The list leaves out further states, from +83 up."]}}